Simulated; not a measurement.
{"formula": "Na2PbO3", "space_group": "C2/m", "property": "spin–orbit splittings at the band edges", "method": {"name": "r²SCAN with spin–orbit coupling", "program": "dft", "known_error": "In our tests on 11 semiconductors with no atom heavier than tellurium, r²SCAN's split-off energies were typically 5% under the measured ones (in Carrier and Wei, arXiv:cond-mat/0403409), while its gaps are usually too narrow, and its spin splittings have had only one test against measurement (Sakano et al., arXiv:1205.3005)."}, "notes": ["The bands, and so the gap, were made self-consistent with spin–orbit coupling, with no atom moved.", "The crystal has an inversion, which with time reversal keeps every level twofold, so no band's spins are split.", "Coordinates of k are in the reciprocal axes of the conventional cell.", "The remaining notes are on the crystal's structure and ground state.", "The gap in r²SCAN is typically 20 to 30% too narrow, by our tests."], "values": {"r²SCAN_gap_without_the_coupling_eV": 1.79, "r²SCAN_gap_with_the_coupling_eV": 1.78, "valence_top_at": "zone-boundary point k = (0, 0, 0.5)", "conduction_bottom_at": "Γ", "valence_spin_splitting_meV": 0, "valence_spin_splitting_coefficient_α_eV_Å": 0, "conduction_spin_splitting_meV": 0, "conduction_spin_splitting_coefficient_α_eV_Å": 0}, "structure": {"cell": {"a": 5.734, "b": 9.918, "c": 5.816, "beta": 109.4}, "sites": [["Na", "2a", 0, 0, 0], ["Na", "2d", 0, 0.5, 0.5], ["Na", "4g", 0, 0.3409, 0], ["Pb", "4h", 0, 0.1672, 0.5], ["O", "4i", 0.2155, 0, 0.7239], ["O", "8j", 0.2441, 0.18, 0.2772]], "relaxed_in": "r²SCAN", "starting_structure": "a calculated one from the Open Quantum Materials Database"}, "ground_state": {"method": "r²SCAN", "program": "dft", "energy_above_hull_meV_per_atom": 0, "magnetic_order": "none"}, "notes_on_the_results": {"notes": ["Without the coupling, neither edge is a threefold level that lies clear of the other bands, so no split-off energy is given."]}, "run_times": {"this_property": ["r²SCAN+SOC single point with band energies (12 atoms, 63 k-points, with a search for the band edges over many further k-points): 15 s on 16 vCPUs (Intel Xeon)."]}}